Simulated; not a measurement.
{"formula": "La2Ni9Sb", "space_group": "Cmmm", "property": "plasma frequency and Fermi velocity", "method": {"name": "r²SCAN", "program": "The DFT code and BoltzTraP2 26.3.1", "known_error": "In our tests on 28 metals, its plasma frequencies missed the measured ones by 13% in the median and were mostly too high, most of all in the magnets Fe and FeSn, at 1.7 and 2.6 times the measured."}, "notes": ["BoltzTraP2 interpolated the bands from 3885 irreducible k-points. The sums over the Fermi surface are at 300 K, without spin–orbit coupling. The plasma frequency is Drude's, unscreened. All electrons are taken to have one mean free path λ, which isn't calculated. Correlations that make electrons heavier are left out.", "These are the figures of the magnetic order that is given, and can change much with that order."], "caution": "The crystal's structure or ground state is in some doubt; see the notes after the results.", "structure": {"cell": {"a": 5.05, "b": 8.715, "c": 8.091}, "sites": [["La", "4k", 0, 0, 0.2308], ["Ni", "2b", 0.5, 0, 0], ["Ni", "4e", 0.25, 0.25, 0], ["Ni", "4f", 0.25, 0.25, 0.5], ["Ni", "8n", 0, 0.3242, 0.2418], ["Sb", "2c", 0.5, 0, 0.5]], "relaxed_in": "r²SCAN", "starting_structure": "a calculated one, made by putting other elements into a structure from the Materials Project or the Crystallography Open Database and relaxing it with the learned potential PET-OMat"}, "values": {"plasma_frequency_eV": 2.53, "rms_fermi_velocity_1e5_m_per_s": 2.37, "resistivity_times_mean_free_path_1e-16_ohm_m2": 20.5, "lowest_plasma_frequency_eV": 2.32, "highest_plasma_frequency_eV": 2.77, "resistivity_times_mean_free_path_along_best_axis_1e-16_ohm_m2": 17.2, "resistivity_times_mean_free_path_along_worst_axis_1e-16_ohm_m2": 24.6, "spin_polarisation_of_current_percent": -1}, "ground_state": {"method": "r²SCAN", "program": "dft", "energy_above_hull_meV_per_atom": 70, "magnetic_order": "ferromagnetic", "kind_of_order_is_decided_in_this_method": false}, "notes_on_the_results": {"notes": ["The plasma frequency is 2.77 eV along a, 2.48 along b and 2.32 along c, with a root mean square of 2.53.", "The resistivity times λ is 17.2 × 10⁻¹⁶ Ω m² along a, 21.1 along c and 24.6 along b, with a harmonic mean of 20.5.", "The mean plasma frequency is 1.78 eV for the majority spin and 1.80 eV for the minority spin, which add in squares. In these sums the two spins have 0.18 and 0.47 states per eV and atom, with root-mean-square velocities of 3.20 and 1.97 × 10⁵ m/s. With one relaxation time, the current's spin polarisation is 1%, in favour of the minority spin.", "The remaining notes are on the crystal's structure and ground state.", "The magnetic order is undecided, since the lowest states are too close to rank with confidence. DFT often gives a metal weak moments that the real one lacks, so this one's may not be real."]}, "run_times": {"this_property": ["r²SCAN single point with band energies, 22 runs (12 atoms, 480 k-points, spin-polarised): from 46 s (bands at 345 k-points) to 2.5 min (bands at 388 k-points) on 16 vCPUs (Intel Xeon), summing to 25 min.", "BoltzTraP2, band interpolation and Boltzmann transport, 4 runs (12 atoms): from 5 s (18 bands, 207 irreducible k-points) to 18 s (18 bands, 1,379 irreducible k-points) on 4 vCPUs (AMD EPYC), summing to 39 s.", "BoltzTraP2, band interpolation and Boltzmann transport (12 atoms, 18 bands, 3,885 irreducible k-points): 47 s on 32 vCPUs (AMD EPYC).", "Together these used 7.1 vCPU-hours."]}}